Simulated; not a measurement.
{"formula": "MgPH", "space_group": "C2", "property": "relaxed structure and formation energy", "method": {"name": "r²SCAN", "program": "dft", "known_error": "On compounds other than oxides and halides in our tests, it missed measured formation enthalpies by 0.06 eV per atom and volumes by 1.6% on average. Its competing phases and elements may have used any of our builds. Put on one zero, their energies agreed within 0.13 meV per atom in nine of ten, but about one magnetic run in fifty ended in another state."}, "notes": ["A learned potential took the relaxation's first steps, and DFT finished it. No distortion of lower symmetry was looked for, except any that an order of spins or orbitals brings, so the crystal may be unstable against one.", "The hull is built from a list of measured and predicted phases of these elements, in the same method. Most of those were relaxed by a learned potential and then loosely by DFT, which in a few left the potential's cell as it was.", "The formation energy leaves out zero-point energy, which matters with so much hydrogen.", "A label such as P1 counts that element's sites, in the structure's order.", "The formation energy is relative to hcp Mg, black P (measured enthalpies usually start from red P or else from white P, which lies higher) and H₂ molecules.", "Our list of phases has no other structure of this formula, so none was compared.", "The gap in r²SCAN is typically 20 to 30% too narrow, by our tests."], "values": {"formation_energy_eV_per_atom": -0.451, "energy_above_hull_meV_per_atom": 27, "cohesive_energy_eV_per_atom": 2.93, "band_gap_eV": 2.5, "gap_is_direct": false, "least_direct_gap_eV": 3.09, "density_g_per_cm3": 1.8, "volume_Å3_per_atom": 17.35, "magnetic_order": "none", "dimensions_of_bonding": 3, "is_polar": true, "nearest_neighbours_Å": {"P–H": 1.42, "Mg–P": 2.58}, "neighbours": {"Mg": "4 P (2 at 2.58 and 2 at 2.60 Å) [MgP₄ tetrahedron, angles 102 to 126°]", "P1": "2 H at 1.42 Å (93° apart) and 2 Mg at 2.58 Å (Mg–P–Mg 160°)", "P2": "6 Mg (2 at 2.58 and 4 at 2.60 Å)", "H": "1 P at 1.42 Å"}, "shortest_distances_of_other_pairs_Å": {"Mg–Mg": 3.25}, "lowest_mixture_of_other_formulas": [{"formula": "Mg3P2", "space_group": "Ia-3", "share_of_atoms": 0.5, "formation_energy_eV_per_atom": -0.824, "structure_is_from": "the Materials Project"}, {"formula": "H2", "share_of_atoms": 0.333}, {"formula": "MgP4", "space_group": "P2_1/c", "share_of_atoms": 0.167, "formation_energy_eV_per_atom": -0.399, "structure_is_from": "the Materials Project"}], "energy_above_that_mixture_meV_per_atom": 27}, "structure": {"cell": {"a": 7.023, "b": 4.036, "c": 7.796, "beta": 109.55}, "sites": [["Mg", "4c", 0.1098, 0, 0.3459], ["P", "2a", 0, 0.8889, 0], ["P", "2b", 0, 0.4968, 0.5], ["H", "4c", 0.1507, 0.6473, 0.0122]], "relaxed_in": "r²SCAN", "before_relaxation": {"source": "a calculated one from the Open Quantum Materials Database", "space_group": "C2", "cell": {"a": 7.002, "b": 4.029, "c": 7.783, "beta": 109.65}, "sites": [["Mg", "4c", 0.1091, 0, 0.3455], ["P", "2a", 0, 0.8901, 0], ["P", "2b", 0, 0.4965, 0.5], ["H", "4c", 0.1523, 0.6444, 0.0132]]}}, "notes_on_the_results": {"notes": ["The relaxed crystal is itself among the listed phases, one from OQMD.", "No moments survive from a start with parallel spins.", "The band gap is indirect, from the zone-boundary point k = (0, 0, 0.5) to the zone-boundary point k = (0.5, 0.5, −0.5). The least direct gap lies at Γ. Here k is in the reciprocal axes of the conventional cell."]}, "run_times": {"relaxation_and_ground_state": ["The learned potential PET-MAD, first guess at the structure, which DFT may not use (6 atoms): 14 s on 4 vCPUs (Intel Xeon).", "r²SCAN single point, 2 runs (6 atoms): 10 s (405 k-points) and 13 s (100 k-points, spin-polarised) on 4 vCPUs (Intel Xeon).", "r²SCAN relaxation (6 atoms, 100 k-points, 6 steps): 8 s on 4 vCPUs (Intel Xeon 6975P-C).", "r²SCAN single point with band energies, 2 runs (6 atoms, 100 k-points): 5 s (bands at 28 k-points) and 6 s (bands at 162 k-points) on 4 vCPUs.", "Together these used 3.7 vCPU-minutes."]}}